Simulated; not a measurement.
{"formula": "ScCr6Si6", "space_group": "P6/mmm", "property": "Bader charges", "method": {"name": "r²SCAN, with Bader's analysis of the density", "program": "our DFT code", "known_error": "In our tests on over 100 crystals, our DFT code's and VASP's mean charges of an element differed by 0.01 e in the median, and by about 0.3 e at most, in perchlorates, where our DFT code's match a calculation with all the electrons."}, "notes": ["Sites are numbered by element in the order of the structure's list, and are given only where an element's atoms differ by 0.05 e or more.", "A Bader charge is not an oxidation state: in a salt it's usually smaller, and in an alloy it also counts how the atoms share the space.", "Our own script averages the atoms' charges, and gives any maximum of the density on a bond between two like atoms of a non-metal or metalloid to those atoms.", "Electrons between the atoms, as in an electride, count as an atom's unless the density has a maximum there.", "The remaining notes are on the crystal's structure and ground state.", "r²SCAN puts the magnetic metals Cr, Fe and Co too low in energy beside many of their compounds, so one that has been made can seem unstable, most of all where that element is among its competing phases."], "values": {"mean_charges_e": {"Sc": 1.57, "Cr": 0.3, "Si": -0.56}, "charges_of_unlike_sites_e": {"Si1": -0.87, "Si2": -0.3, "Si3": -0.51}, "mean_basin_volumes_Å3": {"Sc": 10.1, "Cr": 10.8, "Si": 15.3}}, "structure": {"cell": {"a": 4.897, "c": 8.028}, "sites": [["Sc", "1a", 0, 0, 0], ["Cr", "6i", 0.5, 0, 0.2487], ["Si", "2c", "1/3", "2/3", 0], ["Si", "2d", "1/3", "2/3", 0.5], ["Si", "2e", 0, 0, 0.3492]], "relaxed_in": "r²SCAN", "starting_structure": "a guess, made by putting other elements into another crystal's structure, and relaxing or resizing it with learned potentials"}, "ground_state": {"method": "r²SCAN", "program": "our DFT code", "energy_above_hull_meV_per_atom": 74, "magnetic_order": "none"}, "run_times": {"this_property": ["Our DFT code, r²SCAN single point with Bader charges (13 atoms, 600 k-points): 52 s on 4 vCPUs (AMD EPYC)."]}}